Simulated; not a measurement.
{"formula": "La2Ni2Zn", "space_group": "P4/mbm", "property": "electric field gradients and quadrupole couplings", "method": {"name": "r²SCAN", "program": "our DFT code", "known_error": "In our tests on 74 crystals, 83 quadrupole couplings of various elements lay typically 10% from the measured ones, and within 25% four times in five, though small ones can be far off."}, "notes": ["The gradients are for atoms at rest. Vzz is the tensor's principal value of largest size. A coupling is the size of eQVzz/h, for the isotope's tabulated quadrupole moment Q (Stone, IAEA, INDC(NDS)-0833, 2021).", "The gradient at Ni is less sure than the known error says. In our repeats of gradients over 0.3 × 10²¹ V/m² that passed our other checks, our DFT code's and VASP's sizes differed by over a quarter at 17 of 48 sites of Ni and 12 of 44 of Ir, against 4% of all others."], "caution": "Some of these results are doubtful; see the notes after them.", "structure": {"cell": {"a": 7.379, "c": 3.88}, "sites": [["La", "4g", 0.1821, 0.6821, 0], ["Ni", "4h", 0.3818, 0.8818, 0.5], ["Zn", "2b", 0, 0, 0.5]], "relaxed_in": "r²SCAN", "starting_structure": "a calculated one from the Alexandria database"}, "values": {"sites": {"La": {"Vzz_1e21_V_per_m2": -4.51, "asymmetry": 0.7, "Vzz_axis": "along c", "isotope": "139La", "quadrupole_coupling_size_MHz": 22.5, "highest_NQR_line_MHz": 4.56}, "Ni": {"Vzz_1e21_V_per_m2": 5.1, "asymmetry": 0.09, "isotope": "61Ni", "quadrupole_coupling_size_MHz": 20.0, "highest_NQR_line_MHz": 10.0}, "Zn": {"Vzz_1e21_V_per_m2": 2.43, "asymmetry": 0.0, "isotope": "67Zn", "quadrupole_coupling_size_MHz": 7.16, "highest_NQR_line_MHz": 2.15}}}, "ground_state": {"method": "r²SCAN", "program": "our DFT code", "energy_above_hull_meV_per_atom": 25, "magnetic_order": "none"}, "notes_on_the_results": {"notes": ["At Ni and Zn, a coarser mesh of k-points may change the gradient by up to a quarter, or by 0.04 × 10²¹ V/m² where it is small.", "The remaining notes are on the crystal's structure and ground state.", "Another structure of this formula, one from the Materials Project in space group Immm, lies 22 meV per atom below the crystal."]}, "run_times": {"this_property": ["Our DFT code, r²SCAN single point with electric field gradients (10 atoms, 1,792 k-points): 27 s on 16 vCPUs (Intel Xeon).", "Our DFT code, r²SCAN single point with electric field gradients (10 atoms, 882 k-points): 60 s on 4 vCPUs (Intel Xeon).", "Together these used 11 vCPU-minutes."]}}